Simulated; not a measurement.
{"formula": "VTeSe4", "space_group": "C2/m", "property": "plasma frequency and Fermi velocity", "method": {"name": "r²SCAN+rVV10", "program": "The DFT code and BoltzTraP2 26.3.1", "known_error": "In our tests on 28 metals, its plasma frequencies missed the measured ones by 13% in the median and were mostly too high, most of all in the magnets Fe and FeSn, at 1.7 and 2.6 times the measured."}, "notes": ["BoltzTraP2 interpolated the bands from 3162 irreducible k-points. The sums over the Fermi surface are at 300 K, without spin–orbit coupling. The plasma frequency is Drude's, unscreened. All electrons are taken to have one mean free path λ, which isn't calculated. Correlations that make electrons heavier are left out.", "These are the figures of the magnetic order that is given, and can change much with that order.", "The remaining notes are on the crystal's structure and ground state.", "Without a U, r²SCAN+rVV10 can turn an insulating sulfide or selenide with moments into a metal, as r²SCAN did GaV₄S₈ in our tests, though most such metals had no gap in HSE06 either.", "r²SCAN+rVV10 can give a metal moments that are too large, or that the real one lacks, and can choose the wrong order."], "caution": "The crystal's structure or ground state is in some doubt; see the notes after the results.", "structure": {"cell": {"a": 13.504, "b": 3.667, "c": 6.671, "beta": 117.94}, "sites": [["V", "2a", 0, 0, 0], ["Te", "2d", 0, 0.5, 0.5], ["Se", "4i", 0.1305, 0, 0.8197], ["Se", "4i", 0.3788, 0, 0.7317]], "relaxed_in": "r²SCAN+rVV10", "starting_structure": "a calculated one from the Alexandria database"}, "values": {"plasma_frequency_eV": 1.38, "rms_fermi_velocity_1e5_m_per_s": 3.1, "resistivity_times_mean_free_path_1e-16_ohm_m2": 87.5, "lowest_plasma_frequency_eV": 0.7, "highest_plasma_frequency_eV": 1.94, "resistivity_times_mean_free_path_along_best_axis_1e-16_ohm_m2": 45.2, "resistivity_times_mean_free_path_along_worst_axis_1e-16_ohm_m2": 259, "spin_polarisation_of_current_percent": 24}, "ground_state": {"method": "r²SCAN+rVV10", "program": "dft", "energy_above_hull_meV_per_atom": 24, "magnetic_order": "ferromagnetic", "kind_of_order_is_decided_in_this_method": false}, "notes_on_the_results": {"notes": ["The plasma frequency is 1.94 eV along b, 1.22 at 8° from c and 0.70 at 8° from the normal to the bc plane, with a root mean square of 1.38.", "The resistivity times λ is 45.2 × 10⁻¹⁶ Ω m² along b, 120 at 8° from c and 259 at 8° from the normal to the bc plane, with a harmonic mean of 87.5.", "The mean plasma frequency is 1.09 eV for the majority spin and 0.85 eV for the minority spin, which add in squares. In these sums the two spins have 0.14 and 0.04 states per eV and atom, with root-mean-square velocities of 2.77 and 4.04 × 10⁵ m/s. With one relaxation time, the current's spin polarisation is 24%, in favour of the majority spin.", "The remaining notes are on the crystal's structure and ground state.", "The magnetic order is undecided, since the lowest states are too close to rank with confidence."]}, "run_times": {"this_property": ["r²SCAN+rVV10 single point with band energies, 9 runs (6 atoms, 768 k-points, spin-polarised): from 15 s (bands at 320 k-points) to 47 s (bands at 1,075 k-points) on 16 vCPUs, summing to 4.4 min.", "BoltzTraP2, band interpolation and Boltzmann transport, 4 runs (6 atoms, 7 bands): from 3 s (146 irreducible k-points) to 47 s (3,162 irreducible k-points) on 4 vCPUs (Intel Xeon), summing to 60 s.", "Together these used 75 vCPU-minutes."]}}